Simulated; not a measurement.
{"formula": "FeRh6Pt5", "space_group": "Immm", "property": "plasma frequency and Fermi velocity", "method": {"name": "r²SCAN", "program": "The DFT code and BoltzTraP2 26.3.1", "known_error": "In our tests on 28 metals, its plasma frequencies missed the measured ones by 13% in the median and were mostly too high, most of all in the magnets Fe and FeSn, at 1.7 and 2.6 times the measured."}, "notes": ["BoltzTraP2 interpolated the bands from 10592 irreducible k-points. The sums over the Fermi surface are at 300 K, without spin–orbit coupling. The plasma frequency is Drude's, unscreened. All electrons are taken to have one mean free path λ, which isn't calculated. Correlations that make electrons heavier are left out.", "These are the figures of the magnetic order that is given, and can change much with that order.", "The remaining notes are on the crystal's structure and ground state.", "r²SCAN puts the magnetic metals Cr, Fe and Co too low in energy beside many of their compounds, so one that has been made can seem unstable, most of all where that element is among its competing phases.", "r²SCAN can give a metal moments that are too large, or that the real one lacks, and can choose the wrong order."], "structure": {"cell": {"a": 3.859, "b": 7.69, "c": 11.561}, "sites": [["Fe", "2a", 0, 0, 0], ["Rh", "4h", 0, 0.2594, 0.5], ["Rh", "8l", 0, 0.2454, 0.1652], ["Pt", "2d", 0.5, 0, 0.5], ["Pt", "4i", 0, 0, 0.3372], ["Pt", "4j", 0.5, 0, 0.1641]], "relaxed_in": "r²SCAN", "starting_structure": "a calculated one from the Alexandria database"}, "values": {"plasma_frequency_eV": 3.51, "rms_fermi_velocity_1e5_m_per_s": 2.32, "resistivity_times_mean_free_path_1e-16_ohm_m2": 10.4, "lowest_plasma_frequency_eV": 3.22, "highest_plasma_frequency_eV": 3.77, "resistivity_times_mean_free_path_along_best_axis_1e-16_ohm_m2": 9.06, "resistivity_times_mean_free_path_along_worst_axis_1e-16_ohm_m2": 11.9}, "ground_state": {"method": "r²SCAN", "program": "dft", "energy_above_hull_meV_per_atom": 30, "magnetic_order": "antiferromagnetic"}, "notes_on_the_results": {"notes": ["The plasma frequency is 3.77 eV along a, 3.51 along c and 3.22 along b, with a root mean square of 3.51. On their own k-mesh, these sums have 1.25 states per eV and atom at the Fermi level.", "The resistivity times λ is 9.06 × 10⁻¹⁶ Ω m² along a, 10.6 along c and 11.9 along b, with a harmonic mean of 10.4."]}, "run_times": {"this_property": ["r²SCAN single point with band energies, 99 runs (24 atoms, 270 k-points, spin-polarised): from 78 s (bands at 210 k-points) to 6.4 min (bands at 226 k-points) on 16 vCPUs, summing to 4.6 h.", "BoltzTraP2, band interpolation and Boltzmann transport, 5 runs (24 atoms): from 6 s (40 bands, 50 irreducible k-points) to 34 s (46 bands, 1,890 irreducible k-points) on 4 vCPUs (AMD EPYC), summing to 64 s.", "BoltzTraP2, band interpolation and Boltzmann transport, 2 runs (24 atoms, 46 bands): 2.1 min (5,112 irreducible k-points) and 8.2 min (10,592 irreducible k-points) on 32 vCPUs (AMD EPYC).", "Together these used 79 vCPU-hours."]}}